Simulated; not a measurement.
{"formula": "BiCuOTe", "space_group": "P4/nmm", "property": "quasiparticle band gap", "method": {"name": "G₀W₀ from HSE06 with the DFT code's correction for the incomplete basis, without phonons or spin–orbit coupling", "program": "The DFT code, with the basis correction from", "known_error": "In our tests on 40 compounds of Cu, G₀W₀ from HSE06 with the basis correction and the self-energy's diagonal alone missed 27 measured band gaps by 0.2 eV on average (by 5% in the median) and by 0.9 at worst, and was too wide in 20 and too narrow in 7. It lay from 0.15 eV above to 0.96 eV above the 13 measured optical gaps, which excitons can lower, and differed from them by 14% in the median. Spin–orbit coupling was included in 1 of those tests."}, "notes": ["Spin–orbit coupling on Bi and Te can narrow the gap by tenths of an eV or more where their p or d states form a band edge, above all a degenerate one.", "Coordinates of k are in the reciprocal axes of the conventional cell."], "values": {"band_gap_eV": 0.56, "gap_type": "indirect", "valence_top_at": "near k = (0.33, 0, 0.5)", "conduction_bottom_at": "M", "least_direct_gap_eV": 0.79, "least_direct_gap_at": "Z", "numerical_error_eV": 0.27, "quasiparticle_weight_at_valence_top": 0.77, "quasiparticle_weight_at_conduction_bottom": 0.79, "gap_between_the_same_states_in_HSE06_eV": 0.43, "gap_between_the_same_states_with_bare_exchange_eV": null, "band_gap_with_spin_orbit_eV": null}, "measured": ["Measured: band gap 0.4 eV (approximate value).", "Measured: band gap 0.4 eV (optical measurement)."], "structure": {"origin_choice": 2, "cell": {"a": 4.026, "c": 9.644}, "sites": [["Bi", "2c", 0.25, 0.25, 0.3741], ["Cu", "2a", 0.75, 0.25, 0], ["O", "2b", 0.75, 0.25, 0.5], ["Te", "2c", 0.25, 0.25, 0.8219]], "relaxed_in": "r²SCAN", "starting_structure": "a calculated one from the Materials Project"}, "ground_state": {"method": "r²SCAN", "program": "dft", "energy_above_hull_meV_per_atom": 24, "band_gap_eV": 0.06, "band_gap_with_spin_orbit_eV": 0.0, "magnetic_order": "none"}, "notes_on_the_results": {"notes": ["On 75 k-points, with the screening and the empty bands cut off at 100 eV, G₀W₀'s gap is an unconverged 0.41 eV between the final edge states. Extrapolating the mesh, from 36 and 75 points, changes that by −0.01 eV. The DFT code's own correction for the incomplete basis, taken from two further runs on that finer mesh, one without it and one with it and with the program's own choice of bands and screening cutoff, changes it by +0.16 eV. An edge lies between the mesh's points, where the correction is interpolated. The numerical error is about ±0.27 eV, mostly from the basis. The basis's share of that error isn't measured for this crystal, but is taken as 40% of the correction, and at least 0.25 eV.", "An edge lies at a k-point that only the coarser mesh has, so the gap with bare exchange isn't given.", "The compact d levels of Cu converge very slowly with the basis in GW, so where they form a band edge, the gap rests on the DFT code's correction for that basis, and may be off by a few tenths of an eV.", "Spin–orbit coupling leaves r²SCAN with little or no gap, so its effect isn't estimated.", "The gap with spin–orbit coupling isn't given. The coupling's effect is taken from r²SCAN's band edges, and without a hybrid the crystal has hardly any gap.", "As is usual, this G₀W₀ takes only the self-energy's diagonal, and linearises the quasiparticle equation. The weights Z are from the runs without the basis correction.", "The DFT code gives the quasiparticle levels and their correction for the basis, and our own scripts extrapolate them in k-points and interpolate them onto a denser mesh of k-points."]}, "run_times": {"this_property": ["G₀W₀@HSE06 quasiparticle energies with their ground state (8 atoms, 36 k-points, 411 bands, 100 eV screening cutoff): 57 s on 4 vCPUs (AMD EPYC).", "G₀W₀@HSE06 quasiparticle energies with their ground state (8 atoms, 75 k-points, 411 bands, 100 eV screening cutoff): 35 s on 16 vCPUs (AMD EPYC).", "r²SCAN single point with band energies, 2 runs (8 atoms, 294 k-points): 8 s (bands at 1 k-point) and 10 s (bands at 18 k-points) on 4 vCPUs (AMD EPYC).", "G₀W₀@HSE06 quasiparticle energies without the basis correction, with their ground state (8 atoms, 75 k-points, 411 bands, 100 eV screening cutoff): 89 s on 4 vCPUs (Intel Xeon).", "G₀W₀@HSE06 quasiparticle energies with the basis correction, with their ground state (8 atoms, 75 k-points, 275 bands, 100 eV screening cutoff): 72 s on 4 vCPUs (Intel Xeon).", "r²SCAN+SOC single point with band energies (8 atoms, 192 k-points, with a search for the band edges over many further k-points): 10 s on 16 vCPUs (AMD EPYC).", "Together these used 28 vCPU-minutes."]}}